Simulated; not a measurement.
{"formula": "Sc2TiCu", "space_group": "P4/mmm", "property": "magnetic ground state among collinear orders", "method": {"name": "r²SCAN", "program": "dft", "known_error": "On metals with no moment on V to Ni or in an f shell in our tests, it told rightly whether a magnet has a net moment or is an antiferromagnet in 4 of 7, gave moments to 7 of 18 that have no magnetic order, and made weak magnets' moments several times too large. Its competing phases and elements may have used any of our builds. Put on one zero, their energies agreed within 0.13 meV per atom in nine of ten, but about one magnetic run in fifty ended in another state."}, "notes": ["The moments are spins alone, and a site's is that within a sphere whose radius is about 0.4 of its atom's shortest bond.", "r²SCAN can give a metal moments that are too large, or that the real one lacks, and can choose the wrong order."], "caution": "Some of these results are doubtful; see the notes after them.", "values": {"magnetic_order": "antiferromagnetic", "kind_of_order_is_decided_in_this_method": true, "net_moment_μB_per_formula_unit": 0.0, "site_moments_μB": {"Ti": [1.29, -1.29]}, "list_of_orders": [{"order": "the ground state's order (spins opposed in all of the Ti–Ti pairs at 3.12 Å and none at 7.76 Å)", "energy_meV_per_magnetic_atom": -92}, {"order": "spins opposed in all of the Ti–Ti pairs at 3.12 Å and all at 7.76 Å", "energy_meV_per_magnetic_atom": -75}, {"order": "spins opposed in half of the Ti–Ti pairs at 3.12 Å and all at 7.76 Å (0.8 μB on Ti)", "energy_meV_per_magnetic_atom": -19.6}, {"order": "no moments", "energy_meV_per_magnetic_atom": 0}]}, "structure": {"cell": {"a": 3.162, "c": 7.662}, "sites": [["Sc", "2g", 0, 0, 0.2789], ["Ti", "1c", 0.5, 0.5, 0], ["Cu", "1d", 0.5, 0.5, 0.5]], "relaxed_in": "r²SCAN", "starting_structure": "a calculated one from the Alexandria database"}, "ground_state": {"method": "r²SCAN", "program": "dft", "energy_above_hull_meV_per_atom": 98}, "notes_on_the_results": {"notes": ["By their coarse meshes of k-points, the list's energies can be several meV off.", "Spins are opposed in all of the Ti–Ti pairs at 3.16 Å and in none at 4.47 Å. The spins form alternating (110) layers, 2.2 Å apart.", "This is the lowest state found from 11 collinear starts. The list's distances and energies, per Ti, are from rougher runs with fewer k-points, on the structure relaxed from parallel spins. With the two compared states relaxed and with the full k-points, this state lies 106 meV per Ti below the state without moments."]}}